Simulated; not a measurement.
{"formula": "SrCoRuO6", "space_group": "P312", "property": "relaxed structure and formation energy", "method": {"name": "r²SCAN+U (U = 2.3 eV on Co)", "program": "dft", "known_error": "On oxides and halides with a U in our tests, it missed measured formation enthalpies by 0.03 eV per atom and volumes by 1% on average. Its competing phases and elements may have used one too. Put on one zero, their energies agreed within 0.13 meV per atom in nine of ten, but about one magnetic run in fifty ended in another state."}, "notes": ["A learned potential took the relaxation's first steps, and DFT finished it. No distortion of lower symmetry was looked for, except any that an order of spins or orbitals brings, so the crystal may be unstable against one.", "The hull is built from a list of measured and predicted phases of these elements, in the same method. Most of those were relaxed by a learned potential and then loosely by DFT, which in a few left the potential's cell as it was.", "The energies of the metals with a U, and of O₂, F₂ and Cl₂, each have a shift that is fitted to measured formation enthalpies.", "The formation energy is relative to fcc Sr (ferromagnetic in r²SCAN, unlike the real metal; the moments lower that metal by about 8 meV per Sr atom), Co's fitted energy, hcp Ru and O₂'s fitted energy.", "Our list of phases has no other structure of this formula, so none was compared.", "Its gap is called direct or indirect in the zone of the magnetic cell, which is twice as large as the crystal's primitive cell and folds its bands.", "The calculation leaves out spin–orbit coupling, which is strong on Ru, and can change or remove the moments, and with them the order and any gap.", "r²SCAN+U can choose the wrong magnetic order, or give one to a crystal that really has none."], "caution": "Some of these results are doubtful; see the notes after them.", "values": {"formation_energy_eV_per_atom": -1.561, "energy_above_hull_meV_per_atom": 50, "band_gap_eV": 0.4, "gap_is_direct": false, "least_direct_gap_eV": 0.61, "density_g_per_cm3": 4.93, "volume_Å3_per_atom": 12.85, "magnetic_order": "antiferromagnetic", "kind_of_order_is_decided_in_this_method": true, "net_moment_μB_per_formula_unit": 0.0, "dimensions_of_bonding": 3, "is_polar": false, "nearest_neighbours_Å": {"Co–O": 1.86, "Ru–O": 1.88, "Sr–O": 2.53}, "neighbours": {"Sr": "6 O at 2.53 Å [SrO₆ octahedron, angles 84 to 96°]", "Co": "6 O at 1.86 Å [CoO₆ octahedron, angles 79 to 100°]", "Ru": "6 O at 1.88 Å [RuO₆ octahedron, angles 78 to 100°]", "O": "1 Co at 1.86 Å, 1 Ru at 1.88 Å (Co–O–Ru 101°) and 1 Sr at 2.53 Å"}, "shortest_distances_of_other_pairs_Å": {"Co–Ru": 2.9, "Sr–Co": 3.93, "Sr–Ru": 3.93}, "lowest_mixture_of_other_formulas": [{"formula": "SrCo3O6", "space_group": "C2", "share_of_atoms": 0.37, "formation_energy_eV_per_atom": -1.619, "structure_is_by_analogy": true}, {"formula": "SrRu2O6", "space_group": "P-31m", "share_of_atoms": 0.333, "formation_energy_eV_per_atom": -1.764, "structure_is_from": "the Materials Project"}, {"formula": "SrRuO4", "space_group": "I4_1/a", "share_of_atoms": 0.222, "formation_energy_eV_per_atom": -1.909, "structure_is_from": "our own calculations"}, {"formula": "O2", "share_of_atoms": 0.074}], "energy_above_that_mixture_meV_per_atom": 50}, "structure": {"cell": {"a": 5.022, "c": 5.294}, "sites": [["Sr", "1a", 0, 0, 0], ["Co", "1d", "1/3", "2/3", 0.5], ["Ru", "1f", "2/3", "1/3", 0.5], ["O", "6l", 0.0028, 0.3909, 0.698]], "relaxed_in": "r²SCAN+U (U = 2.3 eV on Co)", "before_relaxation": {"source": "a calculated one from the Alexandria database", "space_group": "P312", "cell": {"a": 5.091, "c": 5.337}, "sites": [["Sr", "1a", 0, 0, 0], ["Co", "1d", "1/3", "2/3", 0.5], ["Ru", "1f", "2/3", "1/3", 0.5], ["O", "6l", 0.0052, 0.392, 0.6984]]}}, "notes_on_the_results": {"notes": ["Through its 6 O, Sr shares corners with 6 Co and 6 Ru. Through its 6 O, Co shares edges with 3 Ru, and corners with 6 Sr. Through its 6 O, Ru shares edges with 3 Co, and corners with 6 Sr.", "The relaxed crystal is itself among the listed phases, one from Alexandria.", "Occupations of the d shells' natural orbitals, out of 1 for each spin, with U = 2.3 eV on Co: Co, majority 0.98, 0.96 × 2, 0.38 × 2 and minority 0.99, 0.91 × 2, 0.37 × 2.", "The crystal has moments on Ru, which has no U, and in our tests on such compounds the gap in r²SCAN+U was typically a third of HSE06's."]}, "run_times": {"relaxation_and_ground_state": ["The learned potential PET-OMat, first guess at the structure, which DFT may not use (9 atoms): 12 s on 4 vCPUs (AMD EPYC).", "r²SCAN+U single point, 19 runs: from 7 s (9 atoms, 5×5×5 k-mesh, light settings) to 40 s (9 atoms, 96 k-points, spin-polarised) on 4 vCPUs (AMD EPYC), summing to 6.5 min.", "r²SCAN+U single point, 6 runs (spin-polarised): from 15 s (18 atoms, 90 k-points, light settings) to 26 s (36 atoms, 48 k-points, light settings) on 16 vCPUs, summing to 1.9 min.", "r²SCAN+U search for the lowest filling of the orbitals (9 atoms, 3×3×3 k-mesh, spin-polarised, light settings): 34 s on 4 vCPUs (AMD EPYC).", "r²SCAN+U relaxation, 5 runs (spin-polarised): from 16 s (9 atoms, 6×6×6 k-mesh, 6 steps) to 44 s (18 atoms, 196 k-points, 8 steps) on 16 vCPUs (AMD EPYC), summing to 2.6 min.", "r²SCAN+U single point, 3 runs (spin-polarised): from 36 s (9 atoms, 81 k-points) to 83 s (9 atoms, 150 k-points, light settings) on 4 vCPUs (AMD EPYC), summing to 2.9 min.", "r²SCAN+U single point with band energies, 3 runs (18 atoms, 256 k-points, spin-polarised): from 13 s (bands at 21 k-points) to 38 s (bands at 87 k-points) on 16 vCPUs (AMD EPYC), summing to 77 s.", "Together these used 2.2 vCPU-hours."]}}